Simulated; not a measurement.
{"formula": "In2BP3O12", "space_group": "P6_3/m", "property": "the gap in a hybrid made for molecules, with unscreened exchange at long range", "method": {"name": "a long-range corrected hybrid, starting from the crystal as relaxed in r²SCAN", "program": "dft", "settings": {"hybrid": "LC-wPBE"}, "run_in": "LC-ωPBE", "as_run": ["The DFT code calculated the crystal as relaxed in r²SCAN, with no atom moved, in LC-ωPBE, which has no exact exchange at short range and 100% at long range, on PBE."], "in_general": "CAM-B3LYP (Yanai et al., 2004) and LC-ωPBE (Vydrov and Scuseria, 2006) lack a crystal's screening. Spin–orbit coupling and zero-point motion are left out. Allowing for those, in our tests CAM-B3LYP's gaps were 1 to 3 eV too wide in semiconductors and main-group oxides, and LC-ωPBE's 4 to 5, reaching 5 and 7 with partly filled d shells. CAM-B3LYP was within about 1 eV in alkali halides and alkaline-earth fluorides. The DFT code gives the levels and the moments. Our own scripts find the band edges, taking levels between the k-mesh's points from a like hybrid of shorter range."}, "notes": ["The DFT code calculated the crystal as relaxed in r²SCAN, with no atom moved, in LC-ωPBE, which has no exact exchange at short range and 100% at long range, on PBE."], "values": {"band_gap_by_LC-ωPBE_in_eV": 11.95}, "structure": {"cell": {"a": 8.205, "c": 7.8}, "sites": [["In", "4f", "1/3", "2/3", 0.0447], ["B", "2a", 0, 0, 0.25], ["P", "6h", 0.3501, 0.0417, 0.25], ["O", "6h", 0.0612, 0.1878, 0.25], ["O", "6h", 0.1244, 0.5131, 0.25], ["O", "12i", 0.1542, 0.735, 0.5866]], "relaxed_in": "r²SCAN", "starting_structure": "a measured one from the Crystallography Open Database"}, "notes_on_the_results": {"notes": ["Band gap (LC-ωPBE): 11.95 eV, direct, at Γ. r²SCAN's own gap is 4.86 eV, and direct."]}, "run_times": {"this_calculation": ["LC-ωPBE single point (36 atoms, 3×3×3 k-mesh): 1.8 min on 16 vCPUs (AMD EPYC).", "The DFT code, double-range-separated hybrid single point with band energies (36 atoms, 3×3×3 k-mesh, bands at 4 k-points): 5.1 min on 16 vCPUs (Intel Xeon).", "Together these used 1.8 vCPU-hours."]}}